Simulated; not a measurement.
{"formula": "FeCoAs", "space_group": "P-62m", "property": "magnetic moments under pressure", "method": {"name": "r²SCAN, from cells of slightly less and more volume with the shape and atoms relaxed, at 0 K", "program": "dft", "known_error": "In our tests of r²SCAN on three strongly magnetic metals, the net moment's fall with pressure was within 12% of the measured one in two of them, but three times too small in YFe₂, and in 29 crystals whose d ln m/d ln V was 1 or more, another meta-GGA found no magnetic order in half, and typically differed by a factor of two in the rest."}, "notes": ["The remaining notes are on the crystal's structure and ground state.", "r²SCAN puts the magnetic metals Cr, Fe and Co too low in energy beside many of their compounds, so one that has been made can seem unstable, most of all where that element is among its competing phases.", "r²SCAN can give a metal moments that are too large, or that the real one lacks, and can choose the wrong order."], "structure": {"cell": {"a": 6.006, "c": 3.59}, "sites": [["Fe", "3f", 0.4054, 0, 0], ["Co", "3g", 0.7468, 0, 0.5], ["As", "1a", 0, 0, 0], ["As", "2d", "1/3", "2/3", 0.5]], "relaxed_in": "r²SCAN", "starting_structure": "a calculated one from the Open Quantum Materials Database"}, "values": {"log_moment_slope_with_log_volume": 0.91, "hydrostatic_bulk_modulus_GPa": 160}, "ground_state": {"method": "r²SCAN", "program": "dft", "energy_above_hull_meV_per_atom": 201, "magnetic_order": "antiferromagnetic"}, "notes_on_the_results": {"notes": ["With 2% less and more volume (steps of 0.02 in ln V), and the shape and atoms relaxed, in the same magnetic order, the pressure changes by +3.35 and −3.07 GPa, which is a bulk modulus of 160 GPa. Each 1% of volume changes a by 0.33% and c by 0.34%.", "The integral of the spin density's size, which is 1.09 μB per atom, changes by −1.87% when squeezed and by +1.75% when stretched, so d ln m/d ln V is 0.91."]}, "run_times": {"this_property": ["r²SCAN relaxation in a fixed cell, 5 runs (18 atoms, 448 k-points, spin-polarised): from 34 s (1 step) to 77 s (3 steps) on 16 vCPUs (AMD EPYC), summing to 4.5 min."]}}